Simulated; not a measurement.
{"material": "CaSb2", "space_group": "P2_1/m (11)", "method": "Plane-wave PAW DFT in our DFT code, on a perfect, fully ordered crystal, which may really be disordered, or stable only at another pressure or temperature. The main method, r²SCAN, relaxed it at 0 K within its space group, and searched its primitive cell for a lower electronic or magnetic state. Its Fermi surface is in r²SCAN, PBEsol, LAK (the meta-GGA of Lebeda, Aschebrock and Kümmel), HSE06 and r²SCAN with spin–orbit coupling, all from that structure and any moments, with no further search. Spin–orbit coupling is left out unless it's named. The interpolated bands were cut into sheets at a row of energies, for a thermal mean at 295 K, and Chambers's formula was summed over the electrons' semiclassical orbits on them, without magnetic breakdown. Except in any section on phonons, the scattering isn't calculated. Every state is assumed to have either the same mean free path λ or the same relaxation time, whose size then cancels from the weak-field Hall coefficient.", "definitions": "The Hall tensor R is that of E = (R B) × J, and is negative for electrons. Its mean is a third of its trace. The Hall density is 1/|eR|, from that mean, and counts the carriers only for a single round pocket. ρλ is the resistivity times an equal path, and its mean is that of the mean conductivity. The Hall mobility is the size of the mean R over the mean resistivity, so in an anisotropic metal it mixes directions. It's left out where the anisotropy is extreme, or puts it above the mobility for every choice of axes. The ballistic conductance is per area of the named plane. x lies along a, y in the plane of a and b, and z at right angles to both.", "tests": "Our tests, as shares of a Hall tensor's largest component (or of 0.5e-10 m³/C, if that is more), for assumed scattering: in the main method, finer meshes and sheets moved about 4,000 metals' tensors at 0 K by a median 0.3%, about one in 100 by over 10%, and the worst by 56%. Our own sum over the triangles stands in for the orbits where the usual sheets failed, where ρλ differs over tenfold between directions, or where the tensors at 0 and 295 K lie very far apart. In PBEsol, VASP with BoltzTraP2 repeated 131 cells of up to 8 atoms within a median 2.5% for equal paths and 5% for equal times, though a tenth were over about 20% off, and the worst 73%. The finer settings moved the mean transverse magnetoresistance at 100 T nm by a median 0.3% of itself and up to 20%, where it's over 0.001%. HSE06's k-mesh is twice as coarse as the others', and neither it nor the phonons' meshes were tested.", "lab_check": "Our Hall coefficients missed their lab check, which was fixed beforehand for equal paths. In 15 nonmagnetic compounds at room temperature, two of them silicides and none an aluminide, the main method's differed from the measured ones by a median 59%, with one sign wrong, and 5 of 14 elements' signs were wrong too. For equal times the compounds' differed by 57%, with no sign wrong. With the phonons' own scattering they differed by 39%, with no sign wrong, in the 14 that gave a value. Most of the measurements are of films or were read off figures, and three doubtful ones were left out. Other studies of three of our worst misses, which we looked for only afterwards, differ from those used by up to tenfold and lie nearer to ours, so these figures may overstate our errors up to twofold.", "doubts": ["Dispersion may matter to its structure, and was left out, so any weakly bound layers or chains may lie too far apart.", "Some of these results are doubtful; see the notes after them."], "with_the_phonons'_scattering": "Its phonons weren't calculated, so its stability is unchecked too.", "Hall_coefficient_at_295_K_for_assumed_scattering_1e-10_m3_C": {"r²SCAN": {"equal_mean_free_paths": {"xx": 51.4, "xz": -12.8, "yy": -9.52, "zx": -0.762, "zz": -16.9, "mean": 8.32}, "equal_relaxation_times": {"xx": 64.1, "xz": -5.2, "yy": 1.02, "zx": -0.462, "zz": 10.3, "mean": 25.1}}, "PBEsol": {"equal_mean_free_paths": {"xx": 38.4, "xz": -13.9, "yy": -4.8, "zx": 0.628, "zz": -7.81, "mean": 8.59}, "equal_relaxation_times": {"xx": 39.3, "xz": -4.72, "yy": -0.762, "zx": 1.24, "zz": 2.99, "mean": 13.9}}, "LAK": {"equal_mean_free_paths": {"xx": 40.7, "xz": -1.69, "yy": -15.8, "zx": 0.025, "zz": -21.1, "mean": 1.25}, "equal_relaxation_times": {"xx": 67.5, "xz": -0.039, "yy": 1.32, "zx": -0.721, "zz": 12.8, "mean": 27.2}}, "HSE06": {"equal_mean_free_paths": {"xx": 58.3, "xz": 1.3, "yy": -11.9, "zx": -0.307, "zz": -31.2, "mean": 5.06}, "equal_relaxation_times": {"xx": 84.1, "xz": 3.54, "yy": 4.6, "zx": -0.728, "zz": 13.8, "mean": 34.2}}, "r²SCAN with spin–orbit coupling": {"equal_mean_free_paths": {"xx": 59.3, "xz": -9.73, "yy": -12.1, "zx": 1.97, "zz": -16.6, "mean": 10.2}, "equal_relaxation_times": {"xx": 66.4, "xz": -1.7, "yy": -3.23, "zx": 1.35, "zz": 9.71, "mean": 24.3}}}, "its_mean_for_equal_paths": {"sign": "All 5 methods with a value have it positive, though they share that assumption.", "range_across_methods_1e-10_m3_C": 8.95, "as_percent_of_their_mean_size": 130.0}, "from_that_mean": {"r²SCAN": {"sign": "as of holes", "Hall_density_1e22_per_cm3": 0.75, "Hall_density_per_atom": 0.22, "Hall_mobility_for_each_nm_of_path_cm2_V_s": 1.2}, "PBEsol": {"sign": "as of holes", "Hall_density_1e22_per_cm3": 0.727, "Hall_density_per_atom": 0.213, "Hall_mobility_for_each_nm_of_path_cm2_V_s": 1.73}, "r²SCAN with spin–orbit coupling": {"sign": "as of holes", "Hall_density_1e22_per_cm3": 0.612, "Hall_density_per_atom": 0.18, "Hall_mobility_for_each_nm_of_path_cm2_V_s": 1.42}}, "by_band_in_r²SCAN_for_equal_paths": {"about": "The bands near the Fermi level, upwards in energy, but for those with next to no part. Two that a screw axis sticks together on a face of the zone count as one.", "bands": [{"percent_of_the_conductivity": 42.7, "part_of_the_mean_Hall_coefficient_1e-10_m3_C": 29.9}, {"percent_of_the_conductivity": 57.3, "part_of_the_mean_Hall_coefficient_1e-10_m3_C": -21.6}]}, "magnetoresistance": {"about": "The rise of the resistivity in a field, in % and to no finer than 0.001, for equal paths. It depends only on the field times the path. A mean is over fields and currents along x, y and z. These values have no lab check.", "transverse_mean": {"r²SCAN": {"100 T nm": 3.5, "1000 T nm": 94.0}, "PBEsol": {"100 T nm": 2.6, "1000 T nm": 73.0}, "LAK": {"100 T nm": 3.6, "1000 T nm": 97.0}, "HSE06": {"100 T nm": 3.3, "1000 T nm": 97.0}, "r²SCAN with spin–orbit coupling": {"100 T nm": 3.6, "1000 T nm": 91.0}}, "longitudinal_mean": {"r²SCAN": {"100 T nm": 1.3, "1000 T nm": 23.0}, "PBEsol": {"100 T nm": 1.2, "1000 T nm": 27.0}, "LAK": {"100 T nm": 1.3, "1000 T nm": 22.0}, "HSE06": {"100 T nm": 1.2, "1000 T nm": 20.0}, "r²SCAN with spin–orbit coupling": {"100 T nm": 1.4, "1000 T nm": 26.0}}, "in_r²SCAN_at_100_T_nm": {"field along x": {"current along x": 0.8, "current along y": 2.0, "current along z": 3.1}, "field along y": {"current along x": 0.94, "current along y": 0.99, "current along z": 1.5}, "field along z": {"current along x": 8.5, "current along y": 4.9, "current along z": 2.2}}}, "Fermi_surface": {"r²SCAN": {"rho_lambda_1e-16_ohm_m2": {"xx": 51.3, "xz": -7.5, "yy": 54.3, "zx": -7.5, "zz": 189.0, "mean": 69.2}, "mean_speed_1e5_m_s": 5.5, "ballistic_conductance_1e15_S_m2": {"(001)": 0.051, "(100)": 0.126, "(010)": 0.129, "(110)": 0.125, "(101)": 0.115, "(011)": 0.12, "(111)": 0.117}}, "PBEsol": {"rho_lambda_1e-16_ohm_m2": {"xx": 41.5, "xz": -14.1, "yy": 37.9, "zx": -14.1, "zz": 115.0, "mean": 49.5}, "mean_speed_1e5_m_s": 5.82, "ballistic_conductance_1e15_S_m2": {"(001)": 0.0816, "(100)": 0.173, "(010)": 0.182, "(110)": 0.175, "(101)": 0.164, "(011)": 0.171, "(111)": 0.168}}, "LAK": {"rho_lambda_1e-16_ohm_m2": {"xx": 55.0, "xz": -1.55, "yy": 61.5, "zx": -1.55, "zz": 223.0, "mean": 77.0}, "mean_speed_1e5_m_s": 5.4, "ballistic_conductance_1e15_S_m2": {"(001)": 0.045, "(100)": 0.114, "(010)": 0.115, "(110)": 0.112, "(101)": 0.101, "(011)": 0.107, "(111)": 0.104}}, "HSE06": {"rho_lambda_1e-16_ohm_m2": {"xx": 60.2, "xz": 1.77, "yy": 72.0, "zx": 1.77, "zz": 263.0, "mean": 87.4}, "mean_speed_1e5_m_s": 5.77, "ballistic_conductance_1e15_S_m2": {"(001)": 0.0384, "(100)": 0.103, "(010)": 0.1, "(110)": 0.0981, "(101)": 0.0899, "(011)": 0.0926, "(111)": 0.0905}}, "r²SCAN with spin–orbit coupling": {"rho_lambda_1e-16_ohm_m2": {"xx": 57.5, "xz": -12.2, "yy": 53.5, "zx": -12.2, "zz": 185.0, "mean": 71.8}, "mean_speed_1e5_m_s": 5.02, "ballistic_conductance_1e15_S_m2": {"(001)": 0.0518, "(100)": 0.116, "(010)": 0.126, "(110)": 0.123, "(101)": 0.108, "(011)": 0.118, "(111)": 0.115}}}, "at_0_K": {"Hall_coefficient_1e-10_m3_C": {"r²SCAN": {"equal_mean_free_paths": {"xx": 49.5, "xz": -11.4, "yy": -8.8, "zx": -0.737, "zz": -23.1, "mean": 5.89}, "equal_relaxation_times": {"xx": 69.6, "xz": -4.38, "yy": 1.32, "zx": -0.473, "zz": 10.1, "mean": 27.0}}, "PBEsol": {"equal_mean_free_paths": {"xx": 37.6, "xz": -13.0, "yy": -5.4, "zx": 1.05, "zz": -6.81, "mean": 8.47}, "equal_relaxation_times": {"xx": 39.9, "xz": -4.97, "yy": -1.03, "zx": 1.29, "zz": 3.27, "mean": 14.1}}, "LAK": {"equal_mean_free_paths": {"xx": 45.7, "xz": -3.92, "yy": -16.0, "zx": -1.13, "zz": -28.6, "mean": 0.365}, "equal_relaxation_times": {"xx": 71.8, "xz": 0.099, "yy": 0.663, "zx": -1.06, "zz": 12.2, "mean": 28.2}}, "HSE06": {"equal_mean_free_paths": {"xx": 52.5, "xz": 9.08, "yy": -11.4, "zx": 1.06, "zz": -35.1, "mean": 1.98}, "equal_relaxation_times": {"xx": 84.2, "xz": 3.53, "yy": 4.23, "zx": -0.894, "zz": 14.1, "mean": 34.2}}, "r²SCAN with spin–orbit coupling": {"equal_mean_free_paths": {"xx": 52.8, "xz": -1.86, "yy": -10.3, "zx": 3.52, "zz": -18.0, "mean": 8.18}, "equal_relaxation_times": {"xx": 69.0, "xz": -0.376, "yy": -2.57, "zx": 1.55, "zz": 10.6, "mean": 25.7}}}, "largest_change_of_a_component_with_finer_meshes_and_sheets_in_r²SCAN": {"equal_mean_free_paths": {"1e-10_m3_C": 0.06, "percent_of_the_largest_component": 0.1}, "equal_relaxation_times": {"1e-10_m3_C": 0.21, "percent_of_the_largest_component": 0.3}}}, "copper_calculated_likewise": {"Hall_coefficient_at_295_K_1e-10_m3_C": {"with_the_phonons'_scattering": {"r²SCAN": -0.399, "PBEsol": -0.389, "RPBE": -0.477}, "equal_mean_free_paths": {"r²SCAN": -0.357, "PBEsol": -0.358, "LAK": -0.35, "HSE06": -0.375}, "equal_relaxation_times": {"r²SCAN": -0.452, "PBEsol": -0.453, "LAK": -0.444, "HSE06": -0.472}}, "transverse_magnetoresistance_at_100_T_nm_percent": {"r²SCAN": 0.027, "PBEsol": 0.027, "LAK": 0.027, "HSE06": 0.028}}, "structure_in_r²SCAN": {"conventional_cell": {"lengths_A": [4.7663, 4.1956, 9.0685], "angles_deg": [90.0, 103.68, 90.0]}, "primitive_vectors_A": [[4.7663, 0.0, 0.0], [0.0, 4.1956, 0.0], [-2.1441, 0.0, 8.8113]], "fractional_sites": [["Ca", 0.8418, 0.75, 0.7827], ["Ca", 0.1582, 0.25, 0.2173], ["Sb", 0.6004, 0.75, 0.1135], ["Sb", 0.3996, 0.25, 0.8865], ["Sb", 0.2176, 0.75, 0.5182], ["Sb", 0.7824, 0.25, 0.4818]]}, "notes_on_the_results": {"doubts": ["For a field along at least one axis, the Hall coefficient's sign depends on the scattering.", "In r²SCAN its bands' parts of the mean Hall coefficient for equal paths nearly cancel, so unequal scattering could change even its sign.", "In r²SCAN its ρλ differs 3.7-fold between directions, so a polycrystal's Hall coefficient can lie far from this mean."]}, "run_times": ["r²SCAN relaxation of the crystal, with a search for lower electronic states, in our DFT code (6 atoms): 198 s on 32 vCPUs (Intel Xeon).", "r²SCAN Fermi sheets at 295 K, with their orbits in a magnetic field, in our DFT code (6 atoms): 92 s on 16 vCPUs (Intel Xeon).", "r²SCAN Fermi sheets at 0 K, with their orbits in a magnetic field, in our DFT code, 2 runs (6 atoms): 44 to 71 s each on 16 vCPUs (Intel Xeon).", "PBEsol Fermi sheets at 295 K, with their orbits in a magnetic field, in our DFT code (6 atoms): 146 s on 16 vCPUs (Intel Xeon).", "PBEsol Fermi sheets at 0 K, with their orbits in a magnetic field, in our DFT code (6 atoms): 24 s on 16 vCPUs (AMD EPYC).", "LAK Fermi sheets at 295 K, with their orbits in a magnetic field, in our DFT code (6 atoms): 94 s on 16 vCPUs (AMD EPYC).", "LAK Fermi sheets at 0 K, with their orbits in a magnetic field, in our DFT code (6 atoms): 29 s on 16 vCPUs (AMD EPYC).", "HSE06 Fermi sheets at 295 K, with their orbits in a magnetic field, in our DFT code (6 atoms): 116 s on 16 vCPUs (Intel Xeon).", "HSE06 Fermi sheets at 0 K, with their orbits in a magnetic field, in our DFT code (6 atoms): 52 s on 16 vCPUs (Intel Xeon).", "r²SCAN with spin–orbit coupling Fermi sheets at 295 K, with their orbits in a magnetic field, in our DFT code (6 atoms): 231 s on 16 vCPUs (Intel Xeon).", "r²SCAN with spin–orbit coupling Fermi sheets at 0 K, with their orbits in a magnetic field, in our DFT code (6 atoms): 171 s on 16 vCPUs (Intel Xeon)."]}